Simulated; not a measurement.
{"material": "amorphous Al₀.₉Ho₀.₁O₁.₅ on Si", "family": "amorphous insulators on silicon, germanium and other cubic channels", "design": {"channel": "Si", "host": "Al", "guest": "Ho", "share": 0.1, "nitrogen": 0}, "what": "one periodic stack of amorphous Al₀.₉Ho₀.₁O₁.₅ and Si(001), with two interfaces", "formula": "Al47Ho5O94Si88", "method": "A stack is periodic, with two abrupt interfaces on Si(001), and has no native oxide, interlayer, hydrogen or fixed charge. The insulator has just enough extra anions to take the electrons of the faces' cut bonds. The insulator was melted and quenched between the faces by the learned potential PET-MAD, with every mass set to 25 u, under restraints that keep the channel whole, its back bonds free of anions, the anions apart and the film unpolarised. Then r²SCAN relaxed it for up to about eight steps at one k-point, with the channel's inner planes held, and lined up the two sides by the potentials at their atoms. The insulator's edges are medians over 6 cells of the glass alone, which PET-MAD quenched and r²SCAN relaxed. They are from PBE0 with 1/ε∞ of exact exchange, in one snapshot of PET-MAD's zero-point and 300 K vibrations. The channel's edges are HSE06's at r²SCAN's lattice, with the valence edge raised as spin–orbit coupling raises r²SCAN's. The code is our DFT code, but for the channel's lattice and spin–orbit shift and the glass's ε∞, which are VASP's.", "check_against_measurements": {"summary": "This method failed its check, against internal photoemission from one group on 12 channels and photoemission from seven groups on silicon. Between channels, a change in the insulator's conduction edge over the channel's valence edge was 0.68 eV off (root mean square), where 0.5 was allowed and predicting no change gives 0.70. A change of insulator was 0.69 eV off for electrons, against 0.64, and 0.87 for holes, against 0.92. Without silica, both were about twice as far off as predicting no change. Against internal photoemission, the conduction edges of insulators other than silica lay 0.5 eV too low on silicon, on average, and 0.5 eV too high on germanium. Barriers for holes were 0.7 eV too high on average, and Al₂O₃'s and HfO₂'s on silicon 0.9 to 2.3 eV too high. Nine of the alloy channels weren't compared, SiGe among them. The channel's gap, which the barrier for electrons subtracts, is unchecked, as are the density, the permittivity and the bonds.", "properties": {}}, "known_limit": "Where our DFT code holds a lanthanide's 4f shell in the core, it uses pslibrary's PAW files with an added f projector. That projector was set by agreement with VASP, so a repeat in VASP isn't wholly independent.", "caveats": ["The potential feels no long-range field, and it sets where the ions near the interface end up, and so the interface's dipole. Melting eight pairs again in r²SCAN moved their mean barriers by up to 0.7 eV, and the standard errors leave that out.", "A stack has a gap if r²SCAN gives it over 0.3 eV at its one k-point. The others are averaged in, and the mean is unsound if they are the majority.", "The learned potential treated Ho as Y. DFT has Ho with its 4f shell in the core, so the edges leave out any 4f levels.", "By our own rule, a cell is partly crystallised if its cations' strongest Bragg peak is over half a perfect crystal's. Glassy ones have 0.15 to 0.4 of it, and some lie between.", "The hybrid's gaps of these glasses can miss those of real films by about 2 eV either way. Silica's is 9.9 eV against a measured 8.9 (Afanas'ev and Stesmans, 2000)."], "why_null": "On silicon, melts by this potential put the conduction edges of Al₂O₃, AlN and ZrO₂ 0.9 to 1.7 eV below those from internal photoemission, so such melts' barriers are left null where the cations are mostly Al or mostly Zr.", "against_photoemission": "This very pair wasn't compared. In the check's Al₂O₃ on Si, the insulator's conduction edge over the channel's valence edge is 1.37 eV below the median of 4 series of measurements (whose values span 0.6 eV), and the barrier for holes is 1.87 eV above the median of 6 series of measurements (whose values span 1.0 eV). This design may miss by another amount.", "this_stack": {"electron_barrier_ev": null, "hole_barrier_ev": null, "r2scan_gap_at_one_k_point_ev": 1.23}, "mean_of_all_stacks": {"electron_barrier_ev": null, "hole_barrier_ev": null, "percent_with_a_gap": 80.0}, "partly_crystallised": false, "strongest_bragg_peak_of_the_cations": 0.247, "mean_atom_of_the_channel_faces": {"bonds_to_insulator_anions": 2.0, "bonds_to_insulator_cations": 0.062, "bonds_along_the_face": 0.0, "share_with_under_four_bonds": 0.0}, "largest_force_left_ev_angstrom": 0.065, "quench_ps": 13.8, "structure_from_learned_potential": {"lattice_angstrom": [[10.88, 0.0, 0.0], [0.0, 10.88, 0.0], [0.0, 0.0, 30.118]], "sites_fractional": [["Si", 0.0336, 0.0167, 0.4494], ["Si", 0.2275, 0.2401, 0.4543], ["Si", 0.9915, 0.4828, 0.4491], ["Si", 0.2711, 0.7738, 0.4553], ["Si", 0.4849, 0.9774, 0.4563], ["Si", 0.7804, 0.2801, 0.4506], ["Si", 0.5283, 0.5152, 0.4563], ["Si", 0.7328, 0.7292, 0.4485], ["Si", 0.1277, 0.3737, 0.4043], ["Si", 0.3801, 0.1292, 0.4124], ["Si", 0.1343, 0.873, 0.4055], ["Si", 0.3774, 0.622, 0.4122], ["Si", 0.6286, 0.3774, 0.4075], ["Si", 0.8797, 0.1255, 0.4073], ["Si", 0.6218, 0.8746, 0.407], ["Si", 0.88, 0.6254, 0.4059], ["Si", 0.0015, 0.2493, 0.3603], ["Si", 0.257, 0.0061, 0.3625], ["Si", 0.0025, 0.7517, 0.3615], ["Si", 0.2536, 0.5034, 0.3628], ["Si", 0.5013, 0.2501, 0.3636], ["Si", 0.7499, 0.0005, 0.3628], ["Si", 0.497, 0.7477, 0.3625], ["Si", 0.7517, 0.5018, 0.361], ["Si", 0.125, 0.125, 0.3161], ["Si", 0.375, 0.375, 0.3161], ["Si", 0.125, 0.625, 0.3161], ["Si", 0.375, 0.875, 0.3161], ["Si", 0.625, 0.125, 0.3161], ["Si", 0.875, 0.375, 0.3161], ["Si", 0.625, 0.625, 0.3161], ["Si", 0.875, 0.875, 0.3161], ["Si", 0.0, 0.0, 0.2709], ["Si", 0.25, 0.25, 0.2709], ["Si", 0.0, 0.5, 0.2709], ["Si", 0.25, 0.75, 0.2709], ["Si", 0.5, 0.0, 0.2709], ["Si", 0.75, 0.25, 0.2709], ["Si", 0.5, 0.5, 0.2709], ["Si", 0.75, 0.75, 0.2709], ["Si", 0.125, 0.375, 0.2258], ["Si", 0.375, 0.125, 0.2258], ["Si", 0.125, 0.875, 0.2258], ["Si", 0.375, 0.625, 0.2258], ["Si", 0.625, 0.375, 0.2258], ["Si", 0.875, 0.125, 0.2258], ["Si", 0.625, 0.875, 0.2258], ["Si", 0.875, 0.625, 0.2258], ["Si", 0.0, 0.25, 0.1806], ["Si", 0.25, 0.0, 0.1806], ["Si", 0.0, 0.75, 0.1806], ["Si", 0.25, 0.5, 0.1806], ["Si", 0.5, 0.25, 0.1806], ["Si", 0.75, 0.0, 0.1806], ["Si", 0.5, 0.75, 0.1806], ["Si", 0.75, 0.5, 0.1806], ["Si", 0.125, 0.125, 0.1355], ["Si", 0.375, 0.375, 0.1355], ["Si", 0.125, 0.625, 0.1355], ["Si", 0.375, 0.875, 0.1355], ["Si", 0.625, 0.125, 0.1355], ["Si", 0.875, 0.375, 0.1355], ["Si", 0.625, 0.625, 0.1355], ["Si", 0.875, 0.875, 0.1355], ["Si", 0.0039, 0.9991, 0.0886], ["Si", 0.2486, 0.2535, 0.0885], ["Si", 0.9962, 0.5037, 0.0884], ["Si", 0.248, 0.7507, 0.0885], ["Si", 0.4927, 0.0071, 0.094], ["Si", 0.7535, 0.2509, 0.0898], ["Si", 0.5024, 0.4975, 0.0876], ["Si", 0.7549, 0.7444, 0.0896], ["Si", 0.1255, 0.383, 0.0434], ["Si", 0.3764, 0.1265, 0.0446], ["Si", 0.1309, 0.8828, 0.0397], ["Si", 0.3702, 0.62, 0.0433], ["Si", 0.6377, 0.3773, 0.0417], ["Si", 0.8815, 0.1271, 0.0446], ["Si", 0.6244, 0.8829, 0.0553], ["Si", 0.8697, 0.6197, 0.0375], ["Si", 0.0014, 0.2581, 0.9986], ["Si", 0.2953, 0.9772, 0.9944], ["Si", 0.0125, 0.7419, 0.9982], ["Si", 0.2182, 0.53, 0.9938], ["Si", 0.5252, 0.2314, 0.0027], ["Si", 0.7235, 0.0198, 0.008], ["Si", 0.4969, 0.7666, 0.0114], ["Si", 0.7845, 0.4567, 0.9863], ["O", 0.7238, 0.5152, 0.6617], ["Al", 0.4656, 0.8471, 0.7002], ["O", 0.3733, 0.8786, 0.4692], ["Al", 0.1646, 0.2007, 0.9109], ["O", 0.0203, 0.2009, 0.5638], ["O", 0.0441, 0.5906, 0.888], ["Al", 0.0808, 0.2509, 0.6996], ["Al", 0.2773, 0.3888, 0.8082], ["O", 0.854, 0.9978, 0.8843], ["O", 0.0251, 0.6404, 0.7514], ["O", 0.4737, 0.8242, 0.902], ["O", 0.7377, 0.9278, 0.8006], ["O", 0.9358, 0.4708, 0.6372], ["O", 0.2483, 0.2978, 0.5028], ["O", 0.8075, 0.3326, 0.5892], ["O", 0.4552, 0.9598, 0.5867], ["O", 0.5406, 0.6849, 0.5547], ["O", 0.4738, 0.1857, 0.7227], ["O", 0.3997, 0.8684, 0.9907], ["Al", 0.0867, 0.4952, 0.7569], ["O", 0.6209, 0.3314, 0.7591], ["O", 0.2224, 0.5416, 0.6546], ["O", 0.255, 0.485, 0.7596], ["O", 0.1285, 0.0968, 0.8646], ["Al", 0.4695, 0.239, 0.9037], ["O", 0.021, 0.3964, 0.7163], ["O", 0.7388, 0.4813, 0.936], ["O", 0.1168, 0.8846, 0.7155], ["O", 0.7664, 0.9362, 0.9672], ["O", 0.5822, 0.1025, 0.8044], ["Al", 0.026, 0.7555, 0.7099], ["O", 0.1951, 0.0177, 0.5991], ["Al", 0.7804, 0.4956, 0.6053], ["Al", 0.512, 0.2265, 0.7787], ["O", 0.6279, 0.125, 0.989], ["O", 0.2389, 0.214, 0.6983], ["Al", 0.6315, 0.2498, 0.7051], ["O", 0.9963, 0.1276, 0.7234], ["O", 0.6192, 0.4604, 0.5871], ["O", 0.4658, 0.2874, 0.958], ["O", 0.5276, 0.2148, 0.5676], ["O", 0.8962, 0.3555, 0.9799], ["O", 0.3725, 0.7059, 0.7104], ["Al", 0.1559, 0.4804, 0.8955], ["O", 0.0641, 0.5348, 0.4916], ["O", 0.9684, 0.7925, 0.9455], ["Ho", 0.3356, 0.3605, 0.6591], ["Al", 0.9712, 0.3316, 0.5995], ["Al", 0.3404, 0.0867, 0.7215], ["O", 0.468, 0.4746, 0.6991], ["Al", 0.8519, 0.4441, 0.6945], ["O", 0.435, 0.5397, 0.6198], ["Ho", 0.7086, 0.1334, 0.8605], ["O", 0.2341, 0.0653, 0.7701], ["O", 0.5774, 0.3088, 0.6514], ["Al", 0.7033, 0.7217, 0.5437], ["O", 0.4505, 0.9539, 0.7531], ["Al", 0.5617, 0.0641, 0.5565], ["O", 0.9988, 0.9674, 0.4999], ["Al", 0.5247, 0.8119, 0.5923], ["Al", 0.5685, 0.4816, 0.6503], ["O", 0.0531, 0.8676, 0.8652], ["O", 0.1295, 0.127, 0.4619], ["Al", 0.9157, 0.736, 0.6088], ["O", 0.8118, 0.6336, 0.5765], ["O", 0.3132, 0.2225, 0.8848], ["Al", 0.8784, 0.8551, 0.7845], ["Ho", 0.3921, 0.6565, 0.8562], ["O", 0.6336, 0.6225, 0.4639], ["Al", 0.6243, 0.993, 0.7607], ["O", 0.38, 0.2643, 0.8054], ["O", 0.6721, 0.8573, 0.5749], ["O", 0.9921, 0.4538, 0.8056], ["O", 0.5509, 0.016, 0.5018], ["O", 0.7249, 0.0764, 0.5793], ["Al", 0.4713, 0.5346, 0.5582], ["O", 0.5887, 0.7046, 0.9754], ["Al", 0.1533, 0.6026, 0.5316], ["Al", 0.0895, 0.0075, 0.7496], ["O", 0.2879, 0.7872, 0.8093], ["O", 0.2384, 0.7575, 0.8953], ["O", 0.5318, 0.0868, 0.8984], ["Al", 0.6921, 0.7948, 0.834], ["Al", 0.4112, 0.8895, 0.8043], ["O", 0.8868, 0.3822, 0.4646], ["Al", 0.2116, 0.8675, 0.8532], ["O", 0.7346, 0.4943, 0.83], ["O", 0.2429, 0.4752, 0.9447], ["Al", 0.3975, 0.5665, 0.7401], ["O", 0.7773, 0.7763, 0.497], ["Al", 0.8449, 0.1306, 0.6999], ["O", 0.1555, 0.2795, 0.8062], ["Al", 0.9839, 0.0313, 0.851], ["Al", 0.2584, 0.1488, 0.8279], ["Al", 0.7843, 0.9413, 0.6073], ["O", 0.7261, 0.7865, 0.8922], ["O", 0.7046, 0.1074, 0.7286], ["O", 0.2663, 0.2739, 0.5974], ["O", 0.5992, 0.315, 0.8764], ["Al", 0.143, 0.1677, 0.601], ["O", 0.4956, 0.7704, 0.6471], ["Ho", 0.87, 0.1088, 0.5299], ["Al", 0.868, 0.5608, 0.7986], ["O", 0.2935, 0.0199, 0.9414], ["Al", 0.2307, 0.3736, 0.5523], ["O", 0.6278, 0.8738, 0.7161], ["O", 0.7887, 0.7923, 0.6411], ["O", 0.204, 0.7429, 0.5044], ["O", 0.0648, 0.6749, 0.5764], ["Al", 0.6471, 0.48, 0.7787], ["O", 0.0855, 0.189, 0.9612], ["O", 0.5381, 0.796, 0.8183], ["O", 0.8167, 0.0104, 0.6622], ["O", 0.2801, 0.7851, 0.6133], ["O", 0.7416, 0.2178, 0.4967], ["O", 0.9064, 0.1897, 0.8376], ["O", 0.0837, 0.3352, 0.8882], ["Al", 0.7694, 0.8679, 0.6896], ["O", 0.0461, 0.2389, 0.6429], ["O", 0.7902, 0.5135, 0.7477], ["O", 0.4949, 0.469, 0.5053], ["O", 0.2743, 0.4892, 0.8528], ["O", 0.9897, 0.9691, 0.7942], ["Al", 0.082, 0.5606, 0.6248], ["O", 0.2937, 0.525, 0.5486], ["O", 0.0903, 0.436, 0.5785], ["O", 0.0109, 0.6918, 0.6561], ["Al", 0.0154, 0.3093, 0.8352], ["Al", 0.6431, 0.293, 0.5922], ["O", 0.5603, 0.5922, 0.8881], ["O", 0.7991, 0.2858, 0.691], ["Al", 0.0774, 0.7367, 0.9033], ["Al", 0.3454, 0.665, 0.6479], ["O", 0.5001, 0.5519, 0.7854], ["Al", 0.4174, 0.9738, 0.905], ["O", 0.8295, 0.718, 0.8116], ["O", 0.9292, 0.8901, 0.5841], ["Al", 0.5912, 0.7267, 0.9197], ["Ho", 0.1118, 0.8733, 0.5543], ["O", 0.3649, 0.9745, 0.6777], ["O", 0.8809, 0.8267, 0.7278], ["Al", 0.6628, 0.4661, 0.885], ["Al", 0.3235, 0.9401, 0.6221], ["O", 0.3384, 0.9861, 0.8482], ["Al", 0.8377, 0.8774, 0.9224], ["O", 0.1205, 0.6449, 0.9817]]}, "structure_after_r2scan": {"lattice_angstrom": [[10.88, 0.0, 0.0], [0.0, 10.88, 0.0], [0.0, 0.0, 30.118]], "sites_fractional": [["Si", 0.0344, 0.0151, 0.4495], ["Si", 0.2252, 0.2392, 0.453], ["Si", 0.9897, 0.4795, 0.4478], ["Si", 0.2692, 0.7769, 0.455], ["Si", 0.483, 0.9769, 0.4548], ["Si", 0.782, 0.2767, 0.451], ["Si", 0.5306, 0.5209, 0.4585], ["Si", 0.735, 0.7329, 0.4496], ["Si", 0.1266, 0.3725, 0.4034], ["Si", 0.3804, 0.1309, 0.4123], ["Si", 0.1331, 0.8728, 0.405], ["Si", 0.3785, 0.6237, 0.4136], ["Si", 0.6298, 0.3799, 0.4096], ["Si", 0.8792, 0.123, 0.4079], ["Si", 0.621, 0.8731, 0.407], ["Si", 0.8787, 0.6256, 0.4067], ["Si", 0.0002, 0.2471, 0.3601], ["Si", 0.2572, 0.0066, 0.3623], ["Si", 0.0014, 0.7509, 0.3613], ["Si", 0.2546, 0.5034, 0.3629], ["Si", 0.5026, 0.2526, 0.3638], ["Si", 0.7496, 0.9994, 0.3626], ["Si", 0.4965, 0.747, 0.3623], ["Si", 0.7509, 0.5019, 0.3614], ["Si", 0.125, 0.125, 0.3161], ["Si", 0.375, 0.375, 0.3161], ["Si", 0.125, 0.625, 0.3161], ["Si", 0.375, 0.875, 0.3161], ["Si", 0.625, 0.125, 0.3161], ["Si", 0.875, 0.375, 0.3161], ["Si", 0.625, 0.625, 0.3161], ["Si", 0.875, 0.875, 0.3161], ["Si", 0.0, 0.0, 0.2709], ["Si", 0.25, 0.25, 0.2709], ["Si", 0.0, 0.5, 0.2709], ["Si", 0.25, 0.75, 0.2709], ["Si", 0.5, 0.0, 0.2709], ["Si", 0.75, 0.25, 0.2709], ["Si", 0.5, 0.5, 0.2709], ["Si", 0.75, 0.75, 0.2709], ["Si", 0.125, 0.375, 0.2258], ["Si", 0.375, 0.125, 0.2258], ["Si", 0.125, 0.875, 0.2258], ["Si", 0.375, 0.625, 0.2258], ["Si", 0.625, 0.375, 0.2258], ["Si", 0.875, 0.125, 0.2258], ["Si", 0.625, 0.875, 0.2258], ["Si", 0.875, 0.625, 0.2258], ["Si", 0.0, 0.25, 0.1806], ["Si", 0.25, 0.0, 0.1806], ["Si", 0.0, 0.75, 0.1806], ["Si", 0.25, 0.5, 0.1806], ["Si", 0.5, 0.25, 0.1806], ["Si", 0.75, 0.0, 0.1806], ["Si", 0.5, 0.75, 0.1806], ["Si", 0.75, 0.5, 0.1806], ["Si", 0.125, 0.125, 0.1355], ["Si", 0.375, 0.375, 0.1355], ["Si", 0.125, 0.625, 0.1355], ["Si", 0.375, 0.875, 0.1355], ["Si", 0.625, 0.125, 0.1355], ["Si", 0.875, 0.375, 0.1355], ["Si", 0.625, 0.625, 0.1355], ["Si", 0.875, 0.875, 0.1355], ["Si", 0.0023, 0.9997, 0.0888], ["Si", 0.2475, 0.2536, 0.0886], ["Si", 0.9948, 0.5035, 0.0881], ["Si", 0.2463, 0.7501, 0.0882], ["Si", 0.4922, 0.0066, 0.0939], ["Si", 0.7513, 0.2512, 0.0899], ["Si", 0.5, 0.4987, 0.0875], ["Si", 0.7533, 0.7447, 0.0898], ["Si", 0.1219, 0.3805, 0.043], ["Si", 0.3721, 0.1241, 0.0445], ["Si", 0.1258, 0.8807, 0.0394], ["Si", 0.366, 0.6187, 0.0422], ["Si", 0.6313, 0.3749, 0.0415], ["Si", 0.8764, 0.1247, 0.0449], ["Si", 0.6219, 0.8809, 0.055], ["Si", 0.8632, 0.617, 0.037], ["Si", 0.9935, 0.2567, 0.9993], ["Si", 0.2893, 0.9738, 0.9953], ["Si", 0.0062, 0.7383, 0.9984], ["Si", 0.2116, 0.5272, 0.9935], ["Si", 0.5204, 0.227, 0.0026], ["Si", 0.7194, 0.0177, 0.0077], ["Si", 0.4931, 0.7667, 0.0113], ["Si", 0.7764, 0.4531, 0.9871], ["O", 0.702, 0.5091, 0.6622], ["Al", 0.4477, 0.8418, 0.6997], ["O", 0.3714, 0.8803, 0.4694], ["Al", 0.149, 0.1924, 0.9104], ["O", 0.9987, 0.1926, 0.5637], ["O", 0.0279, 0.5804, 0.8885], ["Al", 0.0614, 0.2436, 0.6992], ["Al", 0.2608, 0.3806, 0.807], ["O", 0.8371, 0.9875, 0.882], ["O", 0.0139, 0.6351, 0.7466], ["O", 0.4562, 0.8139, 0.9007], ["O", 0.7223, 0.9144, 0.7977], ["O", 0.9152, 0.468, 0.637], ["O", 0.2401, 0.2995, 0.5016], ["O", 0.7869, 0.33, 0.5902], ["O", 0.4418, 0.956, 0.5856], ["O", 0.5205, 0.68, 0.5544], ["O", 0.4573, 0.175, 0.7241], ["O", 0.3988, 0.8702, 0.9897], ["Al", 0.0681, 0.4899, 0.7554], ["O", 0.6025, 0.3232, 0.7593], ["O", 0.1992, 0.5425, 0.6529], ["O", 0.2361, 0.4764, 0.7584], ["O", 0.1112, 0.0894, 0.8638], ["Al", 0.4541, 0.2286, 0.9041], ["O", 0.0017, 0.3885, 0.7159], ["O", 0.7263, 0.4741, 0.9366], ["O", 0.1007, 0.8788, 0.7134], ["O", 0.7625, 0.9358, 0.9664], ["O", 0.5697, 0.0926, 0.8046], ["Al", 0.0109, 0.7501, 0.7059], ["O", 0.1817, 0.016, 0.5987], ["Al", 0.7588, 0.4925, 0.6053], ["Al", 0.4964, 0.2163, 0.7795], ["O", 0.6247, 0.1231, 0.9881], ["O", 0.2213, 0.2115, 0.6973], ["Al", 0.6116, 0.2414, 0.7051], ["O", 0.978, 0.1184, 0.7218], ["O", 0.5972, 0.454, 0.5881], ["O", 0.4575, 0.2803, 0.958], ["O", 0.5122, 0.2086, 0.5665], ["O", 0.8893, 0.3535, 0.9795], ["O", 0.3568, 0.6979, 0.7088], ["Al", 0.142, 0.4723, 0.8955], ["O", 0.0644, 0.5309, 0.4899], ["O", 0.9577, 0.7861, 0.9455], ["Ho", 0.3025, 0.3665, 0.6574], ["Al", 0.9498, 0.3255, 0.5989], ["Al", 0.3207, 0.0847, 0.7203], ["O", 0.4444, 0.4629, 0.6987], ["Al", 0.8318, 0.4376, 0.6944], ["O", 0.4149, 0.5362, 0.6205], ["Ho", 0.6924, 0.1253, 0.8606], ["O", 0.2167, 0.0593, 0.7689], ["O", 0.5601, 0.2993, 0.6514], ["Al", 0.6828, 0.713, 0.5369], ["O", 0.4367, 0.9423, 0.7537], ["Al", 0.5497, 0.0593, 0.5554], ["O", 0.0027, 0.9641, 0.5002], ["Al", 0.5125, 0.8082, 0.5904], ["Al", 0.5469, 0.4709, 0.6506], ["O", 0.0386, 0.8576, 0.8642], ["O", 0.1304, 0.1247, 0.4616], ["Al", 0.8937, 0.7314, 0.6046], ["O", 0.79, 0.6268, 0.5736], ["O", 0.2979, 0.2127, 0.8849], ["Al", 0.8641, 0.8433, 0.782], ["Ho", 0.3768, 0.6455, 0.8559], ["O", 0.6376, 0.6287, 0.4742], ["Al", 0.6077, 0.9834, 0.7595], ["O", 0.3632, 0.2548, 0.8056], ["O", 0.6573, 0.8506, 0.5706], ["O", 0.9751, 0.4483, 0.8049], ["O", 0.5497, 0.0146, 0.5004], ["O", 0.7102, 0.0708, 0.5788], ["Al", 0.4542, 0.53, 0.5586], ["O", 0.5826, 0.7049, 0.9745], ["Al", 0.147, 0.607, 0.5291], ["Al", 0.0728, 0.9993, 0.7481], ["O", 0.276, 0.7751, 0.8087], ["O", 0.2229, 0.7445, 0.8939], ["O", 0.5162, 0.0766, 0.8979], ["Al", 0.6793, 0.7855, 0.833], ["Al", 0.3989, 0.8775, 0.8045], ["O", 0.8853, 0.3812, 0.465], ["Al", 0.1966, 0.854, 0.8518], ["O", 0.714, 0.4852, 0.8308], ["O", 0.233, 0.4719, 0.9439], ["Al", 0.3778, 0.5588, 0.7392], ["O", 0.7786, 0.7879, 0.4973], ["Al", 0.8258, 0.1229, 0.6987], ["O", 0.1389, 0.2719, 0.8057], ["Al", 0.9671, 0.023, 0.8495], ["Al", 0.2413, 0.1404, 0.8274], ["Al", 0.7659, 0.9343, 0.6055], ["O", 0.7114, 0.7785, 0.8913], ["O", 0.6859, 0.0987, 0.7274], ["O", 0.247, 0.2734, 0.596], ["O", 0.5843, 0.3049, 0.8766], ["Al", 0.1253, 0.1646, 0.6], ["O", 0.4727, 0.7714, 0.645], ["Ho", 0.8579, 0.0885, 0.5287], ["Al", 0.8464, 0.5485, 0.8002], ["O", 0.2795, 0.0127, 0.9419], ["Al", 0.2093, 0.3723, 0.5506], ["O", 0.6103, 0.866, 0.7138], ["O", 0.7675, 0.7864, 0.6382], ["O", 0.1996, 0.7472, 0.5043], ["O", 0.0488, 0.6698, 0.5728], ["Al", 0.6268, 0.4716, 0.7789], ["O", 0.0737, 0.1853, 0.9612], ["O", 0.5247, 0.7827, 0.8184], ["O", 0.7987, 0.0031, 0.6607], ["O", 0.2568, 0.7847, 0.6121], ["O", 0.7439, 0.2128, 0.4971], ["O", 0.8898, 0.1829, 0.8372], ["O", 0.0696, 0.3276, 0.8875], ["Al", 0.7518, 0.8596, 0.6875], ["O", 0.0291, 0.2357, 0.6423], ["O", 0.7707, 0.5057, 0.7485], ["O", 0.4855, 0.4688, 0.5055], ["O", 0.2574, 0.4813, 0.8516], ["O", 0.9732, 0.9596, 0.7928], ["Al", 0.0597, 0.5572, 0.6218], ["O", 0.2779, 0.5222, 0.5492], ["O", 0.0694, 0.429, 0.5784], ["O", 0.9902, 0.6909, 0.6516], ["Al", 0.9996, 0.3025, 0.8347], ["Al", 0.6249, 0.2869, 0.5924], ["O", 0.5429, 0.5819, 0.8891], ["O", 0.7803, 0.2791, 0.6917], ["Al", 0.0624, 0.7269, 0.903], ["Al", 0.3257, 0.6647, 0.6461], ["O", 0.4791, 0.5422, 0.7849], ["Al", 0.4011, 0.9639, 0.9052], ["O", 0.8164, 0.7078, 0.8108], ["O", 0.9127, 0.8868, 0.5823], ["Al", 0.5761, 0.7195, 0.9187], ["Ho", 0.1002, 0.8684, 0.556], ["O", 0.3492, 0.9712, 0.6774], ["O", 0.8646, 0.818, 0.7251], ["Al", 0.6457, 0.4565, 0.8866], ["Al", 0.3102, 0.9371, 0.6214], ["O", 0.3215, 0.9756, 0.8475], ["Al", 0.8247, 0.869, 0.9215], ["O", 0.1142, 0.6424, 0.9813]]}, "definitions": "The barrier for holes is the channel's valence edge less the insulator's, and that for electrons is the insulator's conduction edge less the channel's. By our own rule, the glass's valence edge passes over one filled level for every 20 anions, which in oxides usually puts it 0.2 to 0.7 eV under the highest, and with nitrogen can put it further. Its conduction edge passes over up to as many empty levels that are spread over fewer than ten atoms.", "run_times": ["r²SCAN and HSE06 on the channel's crystal in our DFT code (8 atoms): 26 s on 16 vCPUs (Intel Xeon).", "melt, quench and vibrations of the glass with PET-MAD, 6 runs (120 atoms): 2,425 to 4,408 s each on 4 vCPUs (AMD EPYC).", "r²SCAN relaxation of the glass in our DFT code, 6 runs (120 atoms): 76 to 588 s each on 16 vCPUs (AMD EPYC, Intel Xeon).", "levels of the glass in our DFT code, once with HSE06 and twice with dielectric-dependent PBE0, 6 runs (120 atoms): 117 to 457 s each on 16 vCPUs (AMD EPYC, Intel Xeon).", "melt and quench of the insulator on the channel with PET-MAD, 10 runs (234 atoms): 1,118 to 1,549 s each on 16 vCPUs (AMD EPYC).", "r²SCAN relaxation of the stack in our DFT code, 10 runs (234 atoms): 147 to 346 s each on 16 vCPUs (Intel Xeon)."]}